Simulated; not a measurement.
{"property": "capture of carriers at a defect's level", "host": "crystalline InGaZnO₄, with Ga and Zn ordered in rows", "formula": "InGaZnO4", "space_group": "P2/m", "defect": "Li on a site of Zn next to Zn on a site of Ga", "symbol": "Li_Zn–Zn_Ga", "level": "(-1/-2)", "series": ["Capture at the levels of Li_Zn–Zn_Ga in crystalline InGaZnO₄, with Ga and Zn ordered in rows", "Capture at the (-1/-2) level of Li_Zn in crystalline InGaZnO₄, with Ga and Zn ordered in rows, alone and with a neighbouring defect", "Capture at the (-1/-2) level of Zn_Ga in crystalline InGaZnO₄, with Ga and Zn ordered in rows, alone and with a neighbouring defect"], "method": "Every value is calculated by DFT, and not measured, in our plane-wave PAW DFT code. Each is under its method's name: the screened hybrid HSE06; DD-r²SCAN, which is r²SCAN with a share of 1/ε∞ = 0.247 of unscreened exact exchange; the middle-range hybrid HISS; or plain r²SCAN, whose gap is too narrow. The cell has 168 sites, on r²SCAN's lattice, with one mean-value k-point and smooth cutoffs centred on 510 eV (HSE06 and HISS) and 540 eV (DD-r²SCAN and r²SCAN). Each charge's start came from a search of many sites, shapes and spins in r²SCAN and HSE06, on an earlier build, or from further HSE06 relaxations that bettered it. HSE06 relaxed those starts. To find two states that a downhill path joins, one charge's structure is then given the other charge and relaxed. Each method relaxed both states at those spins, and followed each along the line through the minima, with closed shells kept unpolarised. Lower electronic states were searched for at both minima's structures, and not at the other points. The points take a looser SCF tolerance than the default, which moved a test's energy by under 0.2 meV. Where the carrier leaves its orbital on the defect, the difference of the two curves is extended as a straight line. Levels have Kumagai and Oba's correction (Phys. Rev. B 89, 195205), and count from that method's own band edges. The ions beyond the cell are added, as a second vibration that a point charge displaces, to the relaxation energies, Huang–Rhys factors, light, barriers and cross-sections. Cross-sections follow Alkauskas, Yan and Van de Walle (Phys. Rev. B 90, 075202), on each method's anharmonic curves. All take HSE06's electron–phonon coupling with the bands within 26 meV of the edge, uncorrected for the cell's charge, and a point charge's Sommerfeld factor at HSE06's harmonic mean mass. That analysis is by our own code. There is no spin–orbit coupling, dispersion term, vibrational entropy or narrowing of the gap by vibrations.", "lab_check": {"result": "This kind missed most of the marks that were set before it was compared with measurements. Only its levels passed. The figures are HSE06's, mostly for Si, Ge and GaN, and no gate oxide or silicon nitride was checked.", "levels": "Passed in HSE06 and DD-r²SCAN, and missed in the other two. 55 of 57 were found, and missed by 0.13 eV on average (10% of the gap), and by up to 0.67. DD-r²SCAN's missed by 0.13, HISS's by 0.18 and r²SCAN's by 0.28. Differences within a host missed by 0.14 eV, which is 90% of their mean size, though those over 0.2 eV had the right sign in 93% of pairs. The only three in oxides (Ga₂O₃ and ZnO) were all about 0.4 eV too shallow (34 to 71% of their depth). HSE06's gaps of GaN and AlN are 8% too narrow, and the other hybrids' 5 to 16% too wide. Oxides' gaps may be further off.", "relaxation_energies": "Missed. 20 were too large by 0.17 eV on average (53% of the measured mean), as an offset and not a factor, and the other hybrids' were larger still. In GaN about 0.07 eV of that comes from how the measured ones are defined. Changes within a host were good to 28%, and those over 0.1 eV had the right sign in 96% of pairs. Ten phonon energies were 37% too low, largely as they leave out the ions beyond the cell.", "light": "Missed. All 16 energies were too low, by 0.45 eV on average (17%; DD-r²SCAN's missed by 12% and HISS's by 11%) and by up to 1.3 in ZnO, though changes over 0.2 eV within a host all had the right sign. Ten widths in GaN were within 11% on average, but their order was unreliable.", "cross_sections": "Missed badly. 30 of 44 got a value. The 16 that release under three times their relaxation energy were off by a median factor of 10, and by up to 10⁵. The other 14 were off by a median factor of about 6,000, and by up to 10¹⁰ or more, nearly all too low, as were all 7 at attractive centres.", "barriers": "Missed. The cross-sections' own had a value for only 11, which missed by 0.02 eV on average, or as much as their size. Of the 16 classical barriers on the curves, 8 were under 0.1 eV, and the rest were 0.12 to 2.3 eV. So a high barrier or a small cross-section here doesn't show that the real capture is slow."}, "known_error": "A random sample, of 69 levels of 25 defects, was repeated in HSE06 in a cell about twice as large, at one k-point. In gaps over 2 eV the levels moved by 0.3% of the gap on average, the relaxation energies by 1.5% of their mean and the barriers by 5% of theirs. In narrower gaps those were 1.3%, 7% and 27%, the last mostly in a few cases. Cross-sections typically moved under twofold, but at worst by over 10⁵ (in Ge). By the later, fuller set of those repeats, about one in nine distances between the minima, and one in seven Huang–Rhys factors, moved by 10% or more. Searching 26 crossings in all coordinates changed their barriers by about 20% of their mean, and lowered 5 by over 0.1 eV. In a small cell, VASP's HSE06 repeated 172 sums of the two relaxation energies to 0.3% of their mean in the wider gaps, and to 0.5% in the narrower. In one more it ended in another electronic state, and was 55% higher. A barrier that rests on an extended curve is rough. Searching 61 defects again, with three times the random moves, found a lower state at 7 of their 183 stable charges (4%).", "definitions": "Q is the mass-weighted distance along the straight line from the higher charge's minimum (x = 0) to the lower's (x = 1). A charge's relaxation energy is its energy at the other's structure above its own minimum. Its phonon energy is from the cell's curvature along Q about that minimum, and its Huang–Rhys factor counts the phonons in its relaxation. A barrier on the curves is the least classical energy at which the two states meet, with the carrier at its band's edge. Tunnelling or a crossing off the line can make a real activation energy far lower, and a repulsive centre's field adds to it. Marcus's is (released − λ)²/4λ, for the mean relaxation energy λ, where the two are within twofold. A capture is inverted if it releases more than the final charge's relaxation energy. Light's energies are vertical ones, between the level and that band's edge. They're given where they lie in the gap and both charges keep the carrier on the defect, and don't show that it glows. A width is at half height, for a Gaussian. It takes one vibration along the line for all those in the cell, and so is narrower than they would give wherever soft and stiff ones both take part. A cross-section is for direct capture by many phonons alone, into one final structure, and is the coefficient over √(3kT/m), with the density-of-states mass. It leaves out capture through excited or hydrogen-like states, other vibrations, Auger capture and light, so a real one can be far larger. The carrier is taken to be in its band, though many oxides trap holes by themselves. A host's atom between the sites, with an empty site beside it, has sometimes just swung aside by about 1 Å, with its bonds whole. A small v is a vacancy.", "notes_with_values_in_HSE06_unless_they_name_another_method": ["Some of these results are doubtful; see the notes after them."], "band_gap_eV": {"HSE06": 3.02, "DD-r²SCAN": 4.08, "HISS": 4.04, "r²SCAN": 1.79}, "level_above_valence_band_eV": {"HSE06": 1.24, "DD-r²SCAN": 1.94, "HISS": 1.85, "r²SCAN": 0.37}, "distance_between_the_minima_u½Å": {"HSE06": 4.79, "DD-r²SCAN": 4.86, "HISS": 4.88, "r²SCAN": 4.48}, "longest_move_of_an_atom_Å": {"HSE06": 0.38, "DD-r²SCAN": 0.39, "HISS": 0.39, "r²SCAN": 0.34}, "part_of_each_relaxation_energy_from_ions_beyond_the_cell_eV": 0.26, "states": [{"charge": -1, "net_spin_μB": 1, "structure_in_HSE06": "One Li lies on a 5-fold site of Zn, with 5 O at 1.95 to 2.41 Å. One Zn lies on a 5-fold site of Ga, with 5 O at 1.98 to 2.24 Å. Those two atoms are 3.44 Å apart.", "relaxation_is_a_rough_one_from_an_extended_curve_in": "r²SCAN", "relaxation_energy_eV": {"HSE06": 0.91, "DD-r²SCAN": 1.21, "HISS": 1.38, "r²SCAN": 0.88}, "phonon_energy_meV": {"HSE06": 22, "DD-r²SCAN": 23, "HISS": 24, "r²SCAN": 18}, "Huang_Rhys_factor": {"HSE06": 33.0, "DD-r²SCAN": 44.0, "HISS": 50.0, "r²SCAN": 38.0}}, {"charge": -2, "net_spin_μB": 0, "structure_in_HSE06": "One Li lies on a 5-fold site of Zn, with 5 O at 1.93 to 2.50 Å. One Zn lies on a 5-fold site of Ga, with 5 O at 1.95 to 2.36 Å. Those two atoms are 3.25 Å apart.", "relaxation_energy_eV": {"HSE06": 1.62, "DD-r²SCAN": 1.72, "HISS": 1.78, "r²SCAN": 1.36}, "phonon_energy_meV": {"HSE06": 33, "DD-r²SCAN": 34, "HISS": 34, "r²SCAN": 32}, "Huang_Rhys_factor": {"HSE06": 45.0, "DD-r²SCAN": 46.0, "HISS": 48.0, "r²SCAN": 38.0}}], "electron_capture": {"reaction": "Li_Zn–Zn_Ga(-1) + e⁻ → Li_Zn–Zn_Ga(-2)", "centre": "repulsive", "energy_released_eV": {"HSE06": 1.78, "DD-r²SCAN": 2.15, "HISS": 2.2, "r²SCAN": 1.42}, "barrier_on_the_curves_eV": {"HSE06": 0.01, "DD-r²SCAN": 0.05, "HISS": 0.04, "r²SCAN": 0.0}, "Marcus's_barrier_eV": {"HSE06": 0.05, "DD-r²SCAN": 0.08, "HISS": 0.06, "r²SCAN": 0.02}, "emitted_light_eV": {"HSE06": 0.16, "DD-r²SCAN": 0.43, "HISS": 0.42, "r²SCAN": 0.06}, "absorbed_light_that_frees_the_carrier_eV": {"HSE06": 2.69, "DD-r²SCAN": 3.36, "HISS": 3.58}, "no_cross_section": "No usable electron–phonon coupling was obtained."}, "hole_capture": {"reaction": "Li_Zn–Zn_Ga(-2) + h⁺ → Li_Zn–Zn_Ga(-1)", "centre": "attractive", "energy_released_eV": {"HSE06": 1.24, "DD-r²SCAN": 1.94, "HISS": 1.85, "r²SCAN": 0.37}, "barrier_rests_on_an_extended_curve_in": "HSE06, DD-r²SCAN, HISS and r²SCAN", "barrier_on_the_curves_eV": {"HSE06": 0.01, "DD-r²SCAN": 0.03, "HISS": 0.01}, "Marcus's_barrier_eV": {"HSE06": 0.0, "DD-r²SCAN": 0.04, "HISS": 0.01, "r²SCAN": 0.12}, "emitted_light_eV": {"HSE06": 0.33, "DD-r²SCAN": 0.72, "HISS": 0.47}, "absorbed_light_that_frees_the_carrier_eV": {"HSE06": 2.86, "DD-r²SCAN": 3.65, "HISS": 3.62, "r²SCAN": 1.73}, "doubts_on_the_cross_section": "The coupling along the line is very weak, as it is where symmetry forbids it, so other vibrations, or a band just past the edge, may carry the capture. A value over 2.1e-14 cm² passes what s-wave scattering allows at 300 K, so it only shows that the capture is very fast.", "direct_multiphonon_cross_section_at_300_K_cm²": {"HSE06": 2.3e-14, "DD-r²SCAN": 1.1e-14, "HISS": 2.2e-14, "r²SCAN": 7.7e-16}, "its_range_among_the_hybrids_in_decades": 0.3, "in_HSE06": {"coupling_eV_per_u½Å": 0.003, "coupling_taken_at": "Li_Zn–Zn_Ga(-1)", "Sommerfeld_factor_at_300_K": 35.0, "coefficient_at_300_K_cm³_per_s": 1.9e-07, "cross_section_cm²": {"150 K": 5.2e-14, "450 K": 1.4e-14}, "its_activation_energy_near_300_K_eV": -0.03}}, "agreement_between_methods": {"the_level_lies": {"in the gap's lower half": "HSE06, DD-r²SCAN, HISS and r²SCAN"}, "the_lower_barrier_on_the_curves_is": {"neither, within 0.05 eV or both too high": "HSE06, DD-r²SCAN and HISS", "the electron's": "r²SCAN"}, "the_electron's_capture_is": {"inverted": "HSE06, DD-r²SCAN, HISS and r²SCAN"}, "the_hole's_capture_is": {"inverted": "HSE06, DD-r²SCAN and HISS", "not inverted": "r²SCAN"}, "range_of_λ_among_the_hybrids_as_percent_of_its_mean": 22}, "atoms_in_HSE06": {"orbital_that_takes_the_carrier": "By Löwdin's projections at x = 0.5 and one k-point, which can make like atoms differ, it has 68% on O1 (mostly p) and 6% on O8 (mostly p), and 2% on the half of the atoms that is furthest from the defect.", "bonds_and_near_distances_that_change_most_Å_from_-1_to_-2": ["Ga1–O1 2.653 → 1.954", "Ga1–O11 1.853 → 2.041", "O8–Zn1 2.236 → 2.359", "O9–Li1 2.405 → 2.503", "O13–Zn2 2.344 → 2.429", "In1–O12 2.204 → 2.283"], "columns": "atom | place at x = 0, in Å from the defect's middle | move to x = 1, in Å | moments at x = 0 and 1, in μB | Bader charges likewise", "nearest_atoms": ["Li1 | -0.86 -1.49 -0.05 | 0.00 0.12 0.03 | 0.01 0.00 | 0.90 0.90", "Zn1 | 0.86 1.49 0.05 | -0.08 -0.05 0.03 | 0.01 0.00 | 1.36 1.34", "O1 | -0.86 0.45 0.12 | -0.01 0.04 0.37 | 0.82 0.00 | -0.81 -1.37", "O2 | -0.89 -1.40 -1.99 | 0.00 -0.01 0.01 | 0.03 0.00 | -1.32 -1.33", "O3 | 0.86 -2.31 0.42 | 0.00 0.00 0.00 | 0.00 0.00 | -1.37 -1.37", "O4 | 2.51 0.44 0.36 | -0.01 0.00 0.00 | 0.00 0.00 | -1.33 -1.33", "O5 | -2.60 -2.40 0.27 | -0.01 0.01 0.01 | 0.00 0.00 | -1.37 -1.37", "O6 | 0.76 3.46 0.36 | -0.01 -0.01 0.01 | 0.00 0.00 | -1.33 -1.33", "O7 | 0.82 1.48 -1.97 | 0.00 -0.01 0.02 | 0.01 0.00 | -1.31 -1.32", "O8 | 0.68 1.41 2.27 | 0.09 0.04 0.16 | 0.03 0.00 | -1.32 -1.35", "O9 | -0.80 -1.28 2.35 | 0.01 -0.10 0.13 | 0.03 0.00 | -1.33 -1.35", "Ga1 | -0.83 0.52 2.77 | 0.00 -0.01 -0.33 | 0.01 0.00 | 1.96 1.99", "O10 | 2.49 0.57 4.60 | 0.05 -0.03 0.01 | 0.00 0.00 | -1.31 -1.31", "O11 | -0.86 0.53 4.62 | -0.02 0.00 -0.14 | 0.00 0.00 | -1.34 -1.32", "In1 | 0.85 1.50 5.66 | -0.03 -0.02 -0.16 | 0.00 0.00 | 1.97 1.97", "O12 | 2.51 2.46 6.75 | -0.02 -0.01 -0.02 | 0.00 0.00 | -1.34 -1.34", "O13 | 0.91 -0.38 10.95 | -0.01 0.01 0.02 | 0.00 0.00 | -1.34 -1.34", "Zn2 | 0.84 -0.43 8.60 | -0.01 0.01 -0.06 | 0.00 0.00 | 1.35 1.35"]}, "curves_in_HSE06": {"columns": "x | Q in u½Å | the cell's energy in eV above its own minimum, of Li_Zn–Zn_Ga(-1) | of Li_Zn–Zn_Ga(-2). Brackets mark a point that the curve leaves out, as one charge's electrons are changing their state there or before it, and a dash one that wasn't obtained.", "points": ["-1.22 | -5.86 | 2.620 | 5.605", "-0.93 | -4.43 | 1.421 | 4.170", "-0.63 | -3.02 | 0.622 | 3.046", "-0.34 | -1.61 | 0.166 | 2.160", "0.00 | 0.00 | 0.000 | 1.362", "0.25 | 1.20 | 0.080 | 0.873", "0.50 | 2.39 | 0.298 | 0.459", "0.75 | 3.59 | (0.551) | 0.141", "1.00 | 4.79 | (0.653) | 0.000", "1.26 | 6.05 | (0.991) | 0.273", "1.38 | 6.59 | – | 0.639", "1.52 | 7.26 | – | 1.465", "1.64 | 7.85 | – | 2.680"]}, "host_crystal": {"primitive_cell_Å": ["6.6346 0.0248 0.0275", "-1.6479 2.8543 0.0000", "1.6985 0.9806 8.6074"], "supercell_matrix": [[-2, -3, 1], [0, 3, -1], [-1, -3, -1]], "nearest_image_Å": 13.2, "means_over_directions_in_r²SCAN": {"optical_permittivity": 4.05, "static_permittivity": 11.9, "mean_longitudinal_optical_phonon_meV": 70}, "masses_of_one_band_and_valley_in_HSE06": {"electron": {"density_of_states": 0.25, "harmonic_mean": 0.25}, "hole": {"density_of_states": 2.1, "harmonic_mean": 1.7}}}, "notes_on_the_results": {"notes_with_values_in_HSE06_unless_they_name_another_method": ["In the search for starts this pair at -2 lay above its separated parts at every Fermi level, so there it isn't bound, and would last only while they can't move.", "In HSE06, DD-r²SCAN, HISS and r²SCAN the carrier changes its orbital on the defect between the minima. The curves keep to one orbital, so barriers beyond that change are less sure."]}, "run_times": ["HSE06 relaxation and search for lower electronic states in our DFT code, 3 runs (168 atoms): 23 to 37 s each on one H100.", "HSE06 in our DFT code: both charges' relaxations, the points of both curves, and the searches for lower electronic states (168 atoms): 222 s on one H100.", "HSE06 relaxation of the perfect supercell, and band edges in the primitive cell, in our DFT code (168 atoms): 20 s on one H200.", "HSE06 electron–phonon couplings with the band edges in our DFT code (168 atoms): 171 s on one H100.", "DD-r²SCAN in our DFT code: both charges' relaxations, the points of both curves, and the searches for lower electronic states (168 atoms): 320 s on one H100.", "DD-r²SCAN relaxation of the perfect supercell, and band edges in the primitive cell, in our DFT code (168 atoms): 27 s on one H200.", "HISS in our DFT code: both charges' relaxations, the points of both curves, and the searches for lower electronic states (168 atoms): 388 s on one H100.", "HISS relaxation of the perfect supercell, and band edges in the primitive cell, in our DFT code (168 atoms): 41 s on one H200.", "r²SCAN in our DFT code: both charges' relaxations, the points of both curves, and the searches for lower electronic states (168 atoms): 1,056 s on 32 vCPUs (Intel Xeon 6975P-C).", "r²SCAN relaxation of the perfect supercell, and band edges in the primitive cell, in our DFT code (168 atoms): 18 s on 32 vCPUs (AMD EPYC)."]}